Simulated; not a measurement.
{"material": "amorphous SiO₂/largely crystalline HfO₂ with an oxide layer of 75% Tb and 25% Pr", "family": "dipole layers between amorphous silica and largely crystalline hafnia", "design": {"dopant": "Pr", "codopant": "Tb", "share": 75}, "added_cations_1e14_per_cm2": {"Pr": 1.81, "Tb": 5.44}, "method": "Learned potentials made this structure. NEP89 quenched the two films, and PET-MAD relaxed them, and then, with every mass set to 25 u, melted the middle of the stack at 5000 K, held it at 3200 K for 4.5 ps, cooled it to 1400 K in 9 ps and then to 100 K, and relaxed it. r²SCAN in our DFT code at 500 eV (PAW, Γ point, dipole correction) then relaxed it for up to 12 steps, towards 0.12 eV/Å. Atoms tagged 0 stayed where the potentials put them, and those tagged 2 moved as one body. The undoped stacks' and crystalline oxides' values were calculated beforehand in our DFT code, with the same PAW files. A threshold shift is the vacuum step of a blank, which is the same stack with a layer of HfO₂, less this stack's. The learned potential is poor for open 4f shells, so it melted La in place of Pr, and only the DFT relaxation tells the two apart. There Pr is trivalent, with its 4f electrons held in the core, so their levels are left out of the gap. The learned potential is poor for open 4f shells, so it melted Y in place of Tb, and only the DFT relaxation tells the two apart. There Tb is trivalent, with its 4f electrons held in the core, so their levels are left out of the gap.", "check_against_measurements": "This method missed its check: for six elements, differences between mean shifts were 0.32 V off, where 0.25 was allowed and predicting no change gives 0.44. That supports a large change's direction, and not its size. The other quantities are unchecked. No measured shift was compared for Pr. No measured shift was compared for Tb.", "limits": "There is no silicon channel, gate metal or fixed charge, and the layer was put at the interface by hand. The potentials have no explicit long-range electrostatics. PET-MAD's energies favour large dipoles more than r²SCAN's do, so it probably exaggerates differences between layers. The slab's free faces can set its gap. The melt's height is fixed by an assumed volume for each oxide, which the added thickness mostly repeats.", "note": "This is one small glass. Its step scatters from glass to glass by 0.6 to 1.2 V, depending on the layer, so only the mean of many is a prediction. A state's shares are as our DFT code divides it among the atoms, and another division would give other shares.", "caution": "Some of these results are doubtful; see the notes after them.", "zero_of_the_shifts": "The blank only adds HfO₂ to HfO₂, which should shift nothing, yet its vacuum step lies 0.26 ± 0.05 V from that of the stack with no layer, for an unknown cause. So the zero of these shifts is unsure by about that much, and those from the blank were mostly more negative than the measured ones.", "threshold_shift_of_all_cells_V": {"mean": -0.464, "standard_error": 0.074, "cells": 128, "mean_from_the_stack_with_no_layer": -0.199}, "r2SCAN": {"vacuum_step_hafnia_less_silica_eV": -0.011, "slab_gap_eV": 3.723, "highest_filled_state_shares": {"O": 0.95, "Si": 0.0, "Hf": 0.04, "Pr": 0.0, "Tb": 0.01}, "lowest_empty_state_shares": {"O": 0.63, "Si": 0.13, "Hf": 0.0, "Pr": 0.05, "Tb": 0.18}, "threshold_shift_V": -1.616, "largest_force_left_eV_per_angstrom": 0.096, "dopants": {"Pr": {"effective_coordination_number": 5.61, "oxygen_bond_angstrom": 2.452, "share_of_its_oxygens_on_Si": 0.5, "share_of_its_oxygens_on_Hf": 0.58}, "Tb": {"effective_coordination_number": 5.15, "oxygen_bond_angstrom": 2.271, "share_of_its_oxygens_on_Si": 0.58, "share_of_its_oxygens_on_Hf": 0.5}}, "Si_O_Si_bridges": 40, "oxygens_on_one_Si": 16, "O_O_bonds": 0}, "structure_from_the_learned_potentials": {"cell_angstrom": [10.5, 10.5, 30.0], "elements": "O O O Si O Si Si Si O O O O O O Si O Si Si O O O O O O Si O Si O O Si Si Si O Si O O O Si Si O O O O O O O O Si O O O Si O Si O O O O O O Si O Si O Si O Si O Si O Si O O O O O O O Hf O O O O O O Hf Hf Hf O Hf O Hf O O Hf O O O O O O O O O O Hf O O Hf O O O O Hf O Hf Hf O O O O Hf O Hf O O Hf O O O Hf Hf O O Hf Hf Hf Hf O Hf Hf O O Hf O Pr O O O O Tb Tb O Tb O Tb O O O Tb O Tb O Pr", "tags": "10100011111111100111100011000101010111110011101110101110000000100111000011211211212212221111122212121121122211221111222221211221111121222221222111111111111111111111", "positions_angstrom": [[2.865, 7.338, 9.942], [4.009, 0.845, 6.092], [0.576, 3.805, 15.193], [4.506, 9.771, 6.207], [3.148, 3.468, 6.56], [2.521, 4.906, 7.156], [1.46, 3.626, 10.952], [9.267, 2.958, 9.578], [4.607, 9.752, 12.591], [1.544, 5.184, 10.507], [8.618, 5.578, 13.679], [8.648, 7.949, 16.401], [2.585, 8.159, 12.564], [7.987, 8.361, 13.905], [3.998, 8.969, 16.485], [4.399, 2.02, 8.452], [7.486, 9.611, 6.398], [4.302, 2.498, 9.98], [2.727, 8.041, 16.816], [4.413, 1.345, 11.097], [7.129, 1.181, 11.891], [7.993, 0.663, 6.257], [10.472, 0.589, 6.642], [8.596, 8.468, 5.984], [4.354, 10.271, 11.077], [6.979, 7.103, 12.013], [9.773, 7.464, 6.54], [3.448, 8.718, 5.496], [9.188, 4.302, 8.67], [0.807, 0.154, 14.717], [3.411, 1.947, 7.155], [7.511, 6.716, 13.53], [0.634, 7.739, 5.651], [1.421, 2.978, 14.082], [2.069, 1.305, 7.813], [10.317, 9.366, 14.51], [1.349, 3.553, 12.551], [8.827, 9.066, 15.207], [2.192, 8.357, 10.98], [8.222, 3.244, 10.776], [2.666, 6.396, 6.448], [0.243, 10.16, 9.037], [8.706, 8.912, 10.258], [2.842, 3.063, 10.319], [0.491, 1.559, 13.882], [9.349, 5.873, 6.467], [5.692, 9.769, 10.231], [3.382, 9.185, 13.573], [0.614, 8.262, 10.704], [8.902, 1.745, 8.536], [5.752, 3.234, 10.229], [9.834, 4.478, 7.181], [4.22, 5.413, 11.006], [6.806, 2.703, 11.458], [0.234, 2.827, 10.247], [1.863, 9.152, 7.336], [10.144, 7.732, 8.117], [6.03, 9.548, 5.626], [9.42, 3.087, 6.376], [0.948, 4.583, 7.33], [9.185, 1.55, 6.935], [3.348, 5.159, 8.513], [3.006, 5.741, 10.013], [7.209, 9.273, 7.961], [2.166, 7.961, 6.222], [6.469, 3.002, 15.167], [10.105, 8.726, 9.487], [6.464, 3.776, 12.611], [1.078, 0.036, 7.697], [4.611, 9.432, 7.805], [5.838, 8.989, 8.759], [5.655, 7.423, 9.148], [8.827, 9.565, 18.625], [3.147, 5.738, 14.677], [1.689, 4.265, 24.452], [0.452, 2.592, 18.419], [8.409, 7.364, 19.74], [4.128, 0.756, 24.502], [4.658, 0.69, 19.091], [5.905, 6.122, 18.846], [1.724, 2.519, 22.495], [6.068, 9.647, 19.12], [1.688, 0.765, 24.448], [6.941, 7.76, 24.452], [0.819, 9.042, 18.531], [5.566, 4.26, 22.978], [0.318, 4.262, 22.976], [8.234, 6.008, 24.076], [8.293, 0.716, 20.704], [7.277, 2.357, 20.424], [5.546, 1.17, 20.786], [1.567, 5.849, 20.354], [5.29, 4.781, 16.751], [4.131, 4.258, 24.502], [5.566, 0.758, 22.979], [9.379, 0.761, 24.504], [3.573, 9.402, 19.836], [1.726, 9.51, 22.494], [0.278, 6.444, 16.53], [9.382, 4.26, 24.502], [7.966, 5.012, 17.353], [0.855, 7.774, 20.882], [9.697, 2.513, 22.686], [8.243, 4.116, 20.16], [0.439, 4.234, 20.928], [8.232, 9.508, 24.078], [9.702, 9.513, 22.688], [4.449, 2.508, 22.689], [7.67, 9.37, 20.244], [4.809, 2.656, 18.228], [6.976, 6.011, 22.493], [9.7, 6.011, 22.683], [2.716, 1.256, 19.33], [4.327, 4.617, 18.868], [5.994, 7.72, 20.893], [6.825, 3.315, 17.061], [8.231, 2.51, 24.079], [4.451, 9.507, 22.686], [6.977, 9.505, 22.495], [6.94, 4.262, 24.449], [1.69, 7.759, 24.446], [2.222, 6.194, 16.284], [1.727, 6.007, 22.49], [9.883, 7.75, 18.181], [2.653, 4.622, 17.466], [4.451, 6.008, 22.686], [0.315, 0.764, 22.979], [0.602, 0.721, 20.851], [2.943, 2.771, 14.605], [5.658, 4.29, 20.675], [1.611, 9.568, 20.246], [1.376, 2.542, 20.259], [9.382, 7.758, 24.498], [8.788, 2.802, 16.396], [0.318, 7.759, 22.974], [5.569, 7.758, 22.979], [2.982, 6.007, 24.074], [2.981, 2.51, 24.077], [4.131, 7.757, 24.503], [7.23, 5.771, 20.393], [2.982, 9.507, 24.076], [6.974, 2.509, 22.496], [6.938, 0.759, 24.449], [4.826, 7.911, 19.301], [3.997, 10.49, 17.073], [8.566, 3.276, 14.132], [2.913, 9.779, 10.562], [8.369, 0.009, 15.698], [4.244, 8.783, 14.866], [0.831, 0.618, 16.263], [4.833, 4.425, 14.459], [7.436, 9.447, 11.823], [5.201, 8.137, 17.231], [6.682, 6.606, 16.672], [7.312, 1.874, 18.429], [9.315, 0.914, 17.526], [2.277, 10.231, 14.112], [0.192, 6.001, 18.958], [3.356, 6.496, 19.491], [10.114, 4.431, 17.318], [2.8, 4.027, 20.066], [6.174, 5.795, 10.46], [6.27, 6.302, 14.508], [2.533, 2.148, 16.966]]}, "structure_after_r2SCAN": {"cell_angstrom": [10.5, 10.5, 30.0], "elements": "O O O Si O Si Si Si O O O O O O Si O Si Si O O O O O O Si O Si O O Si Si Si O Si O O O Si Si O O O O O O O O Si O O O Si O Si O O O O O O Si O Si O Si O Si O Si O Si O O O O O O O Hf O O O O O O Hf Hf Hf O Hf O Hf O O Hf O O O O O O O O O O Hf O O Hf O O O O Hf O Hf Hf O O O O Hf O Hf O O Hf O O O Hf Hf O O Hf Hf Hf Hf O Hf Hf O O Hf O Pr O O O O Tb Tb O Tb O Tb O O O Tb O Tb O Pr", "tags": "10100011111111100111100011000101010111110011101110101110000000100111000011211211212212221111122212121121122211221111222221211221111121222221222111111111111111111111", "positions_angstrom": [[2.858, 7.337, 9.828], [4.009, 0.845, 6.092], [0.684, 3.61, 15.081], [4.506, 9.771, 6.207], [3.148, 3.468, 6.56], [2.521, 4.906, 7.156], [1.495, 3.623, 10.905], [9.306, 2.95, 9.562], [4.713, 9.672, 12.489], [1.562, 5.188, 10.499], [8.75, 5.468, 13.483], [8.831, 7.746, 16.194], [2.702, 8.042, 12.435], [8.086, 8.213, 13.762], [4.08, 8.704, 16.29], [4.399, 2.02, 8.452], [7.486, 9.611, 6.398], [4.334, 2.49, 9.978], [2.757, 7.816, 16.479], [4.411, 1.351, 11.113], [7.151, 1.173, 11.875], [7.993, 0.663, 6.257], [10.472, 0.589, 6.642], [8.596, 8.468, 5.984], [4.377, 10.274, 11.032], [7.039, 7.02, 11.897], [9.773, 7.464, 6.54], [3.448, 8.718, 5.496], [9.188, 4.302, 8.67], [0.924, -0.019, 14.549], [3.411, 1.947, 7.155], [7.617, 6.58, 13.378], [0.634, 7.739, 5.651], [1.53, 2.798, 13.966], [2.069, 1.305, 7.813], [10.437, 9.202, 14.297], [1.36, 3.47, 12.486], [8.973, 8.886, 15.035], [2.228, 8.342, 10.903], [8.299, 3.194, 10.789], [2.666, 6.396, 6.448], [0.243, 10.16, 9.037], [8.71, 8.914, 10.249], [2.889, 3.085, 10.289], [0.6, 1.385, 13.711], [9.349, 5.873, 6.467], [5.716, 9.831, 10.169], [3.51, 9.035, 13.458], [0.644, 8.26, 10.677], [8.902, 1.745, 8.536], [5.811, 3.181, 10.168], [9.834, 4.478, 7.181], [4.238, 5.426, 10.981], [6.851, 2.685, 11.421], [0.295, 2.822, 10.161], [1.863, 9.152, 7.336], [10.144, 7.732, 8.117], [6.03, 9.548, 5.626], [9.42, 3.087, 6.376], [0.948, 4.583, 7.33], [9.185, 1.55, 6.935], [3.348, 5.159, 8.513], [3.02, 5.752, 10.002], [7.209, 9.273, 7.961], [2.166, 7.961, 6.222], [6.658, 2.794, 14.935], [10.109, 8.724, 9.492], [6.492, 3.808, 12.502], [1.078, 0.036, 7.697], [4.611, 9.432, 7.805], [5.838, 8.989, 8.759], [5.655, 7.423, 9.148], [9.026, 9.282, 18.408], [3.218, 5.518, 14.428], [1.936, 3.984, 24.212], [0.671, 2.315, 18.224], [8.598, 7.079, 19.476], [4.375, 0.475, 24.262], [4.898, 0.435, 18.832], [6.09, 5.867, 18.639], [1.971, 2.237, 22.255], [6.28, 9.351, 18.841], [1.935, 0.484, 24.208], [7.188, 7.478, 24.213], [1.029, 8.799, 18.319], [5.813, 3.978, 22.739], [0.564, 3.981, 22.737], [8.481, 5.727, 23.837], [8.511, 0.455, 20.407], [7.488, 2.097, 20.19], [5.768, 0.873, 20.546], [1.784, 5.588, 20.126], [5.458, 4.563, 16.534], [4.378, 3.977, 24.263], [5.812, 0.476, 22.74], [9.625, 0.48, 24.264], [3.795, 9.158, 19.618], [1.973, 9.229, 22.254], [0.365, 6.185, 16.324], [9.628, 3.979, 24.262], [8.11, 4.767, 17.154], [1.084, 7.508, 20.65], [9.944, 2.232, 22.447], [8.479, 3.84, 19.859], [0.667, 3.961, 20.686], [8.479, 9.227, 23.838], [9.949, 9.232, 22.449], [4.696, 2.227, 22.449], [7.854, 9.094, 20.006], [4.944, 2.403, 17.931], [7.223, 5.729, 22.253], [9.947, 5.729, 22.443], [2.95, 0.999, 19.12], [4.51, 4.376, 18.607], [6.236, 7.459, 20.667], [6.966, 3.07, 16.835], [8.478, 2.229, 23.839], [4.697, 9.226, 22.446], [7.224, 9.223, 22.256], [7.187, 3.981, 24.209], [1.937, 7.478, 24.206], [2.298, 5.933, 16.041], [1.974, 5.726, 22.25], [10.093, 7.509, 17.959], [2.814, 4.373, 17.219], [4.698, 5.727, 22.446], [0.562, 0.482, 22.739], [0.821, 0.448, 20.62], [3.048, 2.558, 14.452], [5.91, 3.987, 20.419], [1.837, 9.311, 20.021], [1.617, 2.267, 20.061], [9.629, 7.477, 24.259], [8.931, 2.567, 16.231], [0.564, 7.478, 22.734], [5.816, 7.476, 22.739], [3.228, 5.726, 23.835], [3.227, 2.228, 23.838], [4.377, 7.476, 24.263], [7.446, 5.485, 20.145], [3.229, 9.225, 23.837], [7.221, 2.227, 22.256], [7.184, 0.478, 24.209], [5.013, 7.649, 19.115], [4.125, 10.226, 16.866], [8.749, 3.186, 13.993], [2.939, 9.78, 10.515], [8.492, -0.19, 15.544], [4.422, 8.575, 14.684], [0.944, 0.414, 16.092], [4.966, 4.255, 14.292], [7.416, 9.405, 11.839], [5.227, 7.821, 17.048], [6.872, 6.414, 16.511], [7.392, 1.596, 18.201], [9.474, 0.687, 17.383], [2.415, 10.085, 13.994], [0.413, 5.771, 18.748], [3.542, 6.238, 19.228], [10.255, 4.174, 17.217], [3.024, 3.766, 19.826], [6.208, 5.737, 10.385], [6.396, 6.147, 14.359], [2.676, 1.902, 16.82]]}, "notes_on_the_results": {"known_limit": "Where our DFT code holds a lanthanide's 4f shell in the core, it uses pslibrary's PAW files with an added f projector. That projector was set by agreement with VASP, so a repeat in VASP isn't wholly independent. "}, "run_times": ["melt and quench of 2 cells with the learned potential PET-MAD, 64 runs (164 atoms): 2,642 to 5,636 s each on 4 vCPUs (AMD EPYC, Intel Xeon).", "r²SCAN relaxation in our DFT code, 128 runs (164 atoms): 145 to 1,518 s each on 16 vCPUs (AMD EPYC, Intel Xeon).", "HSE06 single point in our DFT code, 4 runs (164 atoms): 459 to 726 s each on 16 vCPUs (AMD EPYC)."]}